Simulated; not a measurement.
{"formula": "Zn2In2S5", "space_group": "R3m", "property": "band gap under pressure", "method": {"name": "r²SCAN+rVV10, from cells of slightly less and more volume with the shape and atoms relaxed, at 0 K", "program": "dft", "known_error": "In our tests of r²SCAN on nine mostly stiff crystals without moments, the gap's dE/d ln V was on average 1.0 eV from the measured one and its dE/dP 7 meV per GPa, though a soft crystal's error per GPa can be many times that."}, "notes": ["Its molecules, chains or layers are only weakly bound to one another, so the modulus, and any slope per GPa, is rough."], "caution": "The crystal's structure or ground state is in some doubt; see the notes after the results.", "values": {"gap_slope_with_pressure_meV_per_GPa": 95.4, "gap_slope_with_log_volume_eV": -5.97, "least_direct_gap_slope_with_log_volume_eV": -5.97, "hydrostatic_bulk_modulus_GPa": 62.6}, "structure": {"cell": {"a": 3.864, "c": 45.492}, "sites": [["Zn", "3a", 0, 0, 0], ["Zn", "3a", 0, 0, 0.1691], ["In", "3a", 0, 0, 0.407], ["In", "3a", 0, 0, 0.585], ["S", "3a", 0, 0, 0.0961], ["S", "3a", 0, 0, 0.2233], ["S", "3a", 0, 0, 0.3522], ["S", "3a", 0, 0, 0.4886], ["S", "3a", 0, 0, 0.951]], "relaxed_in": "r²SCAN+rVV10", "starting_structure": "a calculated one from the Materials Project"}, "ground_state": {"method": "r²SCAN+rVV10", "program": "dft", "energy_above_hull_meV_per_atom": 86, "band_gap_eV": 0.37, "magnetic_order": "none"}, "notes_on_the_results": {"notes": ["With 1% less and more volume (steps of 0.01 in ln V), and the shape and atoms relaxed, the pressure changes by +0.65 and −0.61 GPa, which is a bulk modulus of 62.6 GPa. Each 1% of volume changes a by 0.29% and c by 0.42%.", "The r²SCAN+rVV10 gap changes by +60 meV when squeezed and by −60 meV when stretched, so dE/d ln V is −5.97 eV and dE/dP is 95.4 meV per GPa.", "The gap stays direct, so the least direct gap has nearly the same slope.", "The remaining notes are on the crystal's structure and ground state.", "In r²SCAN+rVV10, a gap as narrow as this crystal's is often half the real one, or less."]}, "run_times": {"this_property": ["r²SCAN+rVV10 relaxation in a fixed cell, 5 runs (9 atoms, 200 k-points): from 8 s (1 step) to 13 s (6 steps) on 16 vCPUs (AMD EPYC), summing to 54 s.", "r²SCAN+rVV10 single point with band energies, 3 runs (9 atoms, 128 k-points, bands at 34 k-points): 11 to 15 s each on 4 vCPUs, summing to 38 s.", "Together these used 17 vCPU-minutes."]}}